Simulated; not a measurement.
{"formula": "Sr3GeSe4", "space_group": "Pmn2_1", "property": "relaxed structure and formation energy", "method": {"name": "r²SCAN+rVV10", "program": "dft", "known_error": "On compounds with a large volume per atom in our tests, it missed measured formation enthalpies by 0.06 eV per atom and volumes by 1.7% on average. Its competing phases and elements may have used any of our builds. Put on one zero, their energies agreed within 0.13 meV per atom in nine of ten, but about one magnetic run in fifty ended in another state."}, "notes": ["A learned potential took the relaxation's first steps, and DFT finished it. No distortion of lower symmetry was looked for, except any that an order of spins or orbitals brings, so the crystal may be unstable against one.", "The hull is built from a list of measured and predicted phases of these elements, in the same method. Most of those were relaxed by a learned potential and then loosely by DFT, which in a few left the potential's cell as it was.", "A label such as Sr1 counts that element's sites, in the structure's order.", "The formation energy is relative to fcc Sr (ferromagnetic in r²SCAN+rVV10, unlike the real metal; the moments lower that metal by about 8 meV per Sr atom), diamond Ge and trigonal Se.", "Our list of phases has no other structure of this formula, so none was compared.", "The gap in r²SCAN+rVV10 is typically 20 to 30% too narrow, by our tests."], "values": {"formation_energy_eV_per_atom": -1.813, "energy_above_hull_meV_per_atom": 49, "cohesive_energy_eV_per_atom": 4.4, "band_gap_eV": 2.15, "gap_is_direct": true, "least_direct_gap_eV": 2.15, "density_g_per_cm3": 4.6, "volume_Å3_per_atom": 29.4, "magnetic_order": "none", "dimensions_of_bonding": 3, "is_polar": true, "nearest_neighbours_Å": {"Ge–Se": 2.55, "Sr–Se": 3.09}, "neighbours": {"Sr1": "6 Se (2 at 3.09 and 4 at 3.13 Å) [SrSe₆ octahedron, angles 78 to 102°]", "Sr2": "6 Se (4 at 3.09 and 2 at 3.10 Å) [SrSe₆ octahedron, angles 82 to 96°]", "Ge": "4 Se (2 at 2.55 and 2 at 3.03 Å, the nearest two 99° apart) [GeSe₄, with angles of 93, 94, 99 and 169°]", "Se1": "1 Ge at 2.55 Å and 4 Sr (3 at 3.09 and 1 at 3.13 Å)", "Se2": "1 Ge at 2.55 Å and 4 Sr (3 at 3.09 and 1 at 3.13 Å)", "Se3": "1 Ge at 3.03 Å and 5 Sr (2 at 3.09, 2 at 3.10 and 1 at 3.13 Å)"}, "lowest_mixture_of_other_formulas": [{"formula": "SrSe", "space_group": "Fm-3m", "share_of_atoms": 0.583, "formation_energy_eV_per_atom": -2.388, "structure_is_from": "the Materials Project"}, {"formula": "Sr2Ge2Se5", "space_group": "P2_1/c", "share_of_atoms": 0.375, "formation_energy_eV_per_atom": -1.252, "structure_is_from": "the Materials Project"}, {"formula": "Ge", "share_of_atoms": 0.042}], "energy_above_that_mixture_meV_per_atom": 49}, "structure": {"cell": {"a": 12.284, "b": 6.188, "c": 6.188}, "sites": [["Sr", "2a", 0, 0.2453, 0], ["Sr", "4b", 0.2499, 0.2488, 0.499], ["Ge", "2a", 0, 0.7816, 0.4642], ["Se", "2a", 0, 0.1922, 0.4971], ["Se", "2a", 0, 0.7484, 0.0538], ["Se", "4b", 0.2456, 0.7493, 0.4976]], "relaxed_in": "r²SCAN+rVV10", "before_relaxation": {"source": "a calculated one from the Alexandria database", "space_group": "Pmn2_1", "cell": {"a": 12.392, "b": 6.254, "c": 6.255}, "sites": [["Sr", "2a", 0, 0.2445, 0], ["Sr", "4b", 0.2499, 0.2485, 0.4986], ["Ge", "2a", 0, 0.7831, 0.4618], ["Se", "2a", 0, 0.1953, 0.4963], ["Se", "2a", 0, 0.7485, 0.0497], ["Se", "4b", 0.2451, 0.7492, 0.4969]]}}, "notes_on_the_results": {"notes": ["Through its 6 Se, Sr1 shares edges with 8 Sr and 1 Ge, and corners with 4 Sr (Sr–Se–Sr 168°) and 4 Ge. Through its 6 Se, Sr2 shares edges with 8 Sr and 2 Ge, and corners with 6 Sr (Sr–Se–Sr 167 to 178°) and 2 Ge. Through its 4 Se, Ge shares edges with 5 Sr, and corners with 8 Sr.", "The relaxed crystal is itself among the listed phases, one from Alexandria.", "No moments survive from a start with parallel spins.", "The band gap is direct, at the zone-boundary point k = (0.5, 0.5, 0.5). The conduction bands are as low at the zone-boundary point k = (0, 0.5, 0.5), to within 0.01 eV. Here k is in the reciprocal axes of the conventional cell."]}, "run_times": {"relaxation_and_ground_state": ["The learned potential PET-MAD, first guess at the structure, which DFT may not use (16 atoms): 17 s on 4 vCPUs (Intel Xeon).", "r²SCAN+rVV10 single point (16 atoms, 18 k-points, spin-polarised): 41 s on 4 vCPUs (AMD EPYC).", "r²SCAN+rVV10 single point (16 atoms, 90 k-points): 15 s on 16 vCPUs (AMD EPYC).", "r²SCAN+rVV10 relaxation (16 atoms, 18 k-points, 5 steps): 16 s on 16 vCPUs (AMD EPYC).", "r²SCAN+rVV10 single point with band energies, 2 runs (16 atoms, 18 k-points): 16 s (bands at 18 k-points) and 29 s (bands at 57 k-points) on 16 vCPUs (AMD EPYC).", "Together these used 24 vCPU-minutes."]}}